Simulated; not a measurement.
{"formula": "PbTeO4", "space_group": "C2/c", "property": "band gap under pressure", "method": {"name": "r²SCAN, from cells of slightly less and more volume with the shape and atoms relaxed, at 0 K", "program": "dft", "known_error": "In our tests of r²SCAN on nine mostly stiff crystals without moments, the gap's dE/d ln V was on average 1.0 eV from the measured one and its dE/dP 7 meV per GPa, though a soft crystal's error per GPa can be many times that."}, "notes": ["The slopes leave out spin–orbit coupling, which can change them.", "The remaining notes are on the crystal's structure and ground state.", "The gap in r²SCAN is typically 20 to 30% too narrow, by our tests."], "values": {"gap_slope_with_pressure_meV_per_GPa": 28.5, "gap_slope_with_log_volume_eV": -2.67, "least_direct_gap_slope_with_log_volume_eV": -3.01, "hydrostatic_bulk_modulus_GPa": 93.8}, "structure": {"cell": {"a": 12.392, "b": 4.97, "c": 5.449, "beta": 105.66}, "sites": [["Pb", "4e", 0, 0.2431, 0.25], ["Te", "4c", 0.25, 0.25, 0], ["O", "8f", 0.1044, 0.384, 0.9406], ["O", "8f", 0.1969, 0.0486, 0.6773]], "relaxed_in": "r²SCAN", "starting_structure": "a calculated one from the Open Quantum Materials Database"}, "ground_state": {"method": "r²SCAN", "program": "dft", "energy_above_hull_meV_per_atom": 0, "band_gap_eV": 2.45, "band_gap_with_spin_orbit_eV": 2.38, "magnetic_order": "none"}, "notes_on_the_results": {"notes": ["With 2% less and more volume (steps of 0.02 in ln V), and the shape and atoms relaxed, the pressure changes by +1.98 and −1.77 GPa, which is a bulk modulus of 93.8 GPa. Each 1% of volume changes a by 0.26%, b by 0.29% and c by 0.36%, and the angles too.", "The r²SCAN gap changes by +53 meV when squeezed and by −54 meV when stretched, so dE/d ln V is −2.67 eV and dE/dP is 28.5 meV per GPa.", "The least direct gap changes by +60 meV when squeezed and by −60 meV when stretched, so its dE/d ln V is −3.01 eV and its dE/dP is 32.1 meV per GPa."]}, "run_times": {"this_property": ["r²SCAN relaxation in a fixed cell, 7 runs (12 atoms, 240 k-points): from 7 s to 20 s (both of those: 5 steps) on 16 vCPUs, summing to 1.7 min.", "r²SCAN single point with band energies, 3 runs (12 atoms, 60 k-points, bands at 68 k-points): 19 to 20 s each on 4 vCPUs (Intel Xeon), summing to 59 s.", "Together these used 31 vCPU-minutes."]}}